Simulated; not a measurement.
{"formula": "Ag2FeGaO4", "space_group": "P-3m1", "property": "magnetocrystalline anisotropy and orbital moments", "method": {"name": "r²SCAN with spin–orbit coupling, in the projected form, by second variation", "program": "dft", "known_error": "On insulators with first-row d³ or high-spin d⁵ ions in our tests, it missed the measured anisotropy by up to 0.35 meV per magnetic atom. On eight of those in the DFT code, second variation missed by up to 0.13 meV, which was half of that crystal's measured value, and gave the wrong sign for one with a tiny anisotropy. r²SCAN has no unique form for spins that can tilt. On 60 random magnets with small cells, in the DFT code but with older PAW data and coarser k-meshes, the spin–orbit part in its multicollinear form, which we trust less, differed from the projected form's by a median of 21%, and had the other sign for 6. In the projected form, second variation came within 10% of self-consistent runs for 56 of the 58 of those that had both."}, "notes": ["These values belong to the calculated collinear order, which may well not be the real one, and another order would have others.", "The anisotropy is for 0 K, and includes the dipolar energy. We haven't tested the orbital moments against measurements.", "An element's sites are numbered as they come in the structure.", "The remaining notes are on the crystal's structure and ground state.", "In our tests on oxides, the gap in r²SCAN with a U missed measured ones by 0.5 eV on average, and was about as often too wide as too narrow.", "r²SCAN+U can choose the wrong magnetic order, or give one to a crystal that really has none."], "values": {"anisotropy_constant_MJ_per_m3": 0.21, "anisotropy_energy_meV_per_magnetic_atom": 0.13, "easy_axis": "[−0.16 −0.32 1]", "hard_axis": "[0.50 1 0.01]", "direction_is_clear_of_the_known_error": false, "orbital_moments_μB": {"spins along [−0.16 −0.32 1]": {"Fe": 0.019}, "spins along a": {"Fe": 0.015}}}, "structure": {"cell": {"a": 3.012, "c": 12.442}, "sites": [["Ag", "2d", "1/3", "2/3", 0.2512], ["Fe", "1a", 0, 0, 0], ["Ga", "1b", 0, 0, 0.5], ["O", "2d", "1/3", "2/3", 0.0834], ["O", "2d", "1/3", "2/3", 0.4201]], "relaxed_in": "r²SCAN+U (U = 2.5 eV on Fe)", "starting_structure": "a calculated one from the Open Quantum Materials Database"}, "ground_state": {"method": "r²SCAN+U", "program": "dft", "energy_above_hull_meV_per_atom": 2, "magnetic_order": "antiferromagnetic"}, "notes_on_the_results": {"notes": ["In the calculated order, spins are opposed in 1/3 of the Fe–Fe pairs at 3.01 Å. The real crystal's pattern can be another.", "Spin–orbit coupling is added to the collinear state by second variation. In r²SCAN the spin moments within atomic spheres are Fe ±3.90; O1 ±0.30 and ±0.10 μB. This calculation leaves out the U, so its moments and gap differ from the ground state's. The magnetic atoms are taken to be those of Fe. Without spin–orbit coupling, and on a rough k-mesh, the gap is about 1.0 eV.", "The easiest direction comes out as [−0.16 −0.32 1]. Spins along a cost 0.130 meV per magnetic atom more, and along [0.50 1 0.01], the hardest, 0.298. The barrier between the first two is K = 0.212 MJ/m³. In our tests on insulators semilocal functionals have missed by as much as this K, so which direction is easiest is in some doubt. The order has less symmetry than the crystal, and this is for the domain whose spins are reversed by the shortest step along [110] and kept by that along a.", "In meV per magnetic atom, the energy along a less that along [−0.16 −0.32 1] is made of +0.254 from spin–orbit coupling in second variation and −0.125 from the dipolar fields between the atoms (without a sample's shape). Half the change in each element's spin–orbit energy is Ag +0.091, Fe +0.145, Ga +0.000, O +0.019. That splits what two elements cause together equally between them, and would add up to the first part if second order were exact.", "Orbital moments are means over a site's atoms, projected on orthogonalised (Löwdin) atomic orbitals, in second variation, and positive where parallel to the atom's spin.", "The dipolar part is summed over the spin density of the run without spin–orbit coupling. It leaves out each atom's field on itself, taking an atom to be all the points that lie nearest to it. With touching spheres as the atoms, it would be −0.118 meV per magnetic atom, in place of −0.125.", "In its projected form, r²SCAN sees the spin density only along the direction that is being tested, so a tilt of the spins away from that direction has no exchange field.", "The finest k-mesh has 240 points, with a smearing of 0.05 eV. The directions are compared by their free energies at that smearing. The PAW data and the cutoff, of 594 eV, are the defaults of the DFT code."]}, "run_times": {"this_property": ["r²SCAN single point (32 atoms, 30 k-points, spin-polarised): 16 s on 8 vCPUs (Intel Xeon).", "NumPy and SciPy, dipolar sum over the spin density: 11 s on 8 vCPUs (Intel Xeon).", "r²SCAN single point with force-theorem magnetic anisotropy, continued from the converged state, 2 runs (32 atoms, 30 k-points, spin-polarised): 72 s and 3.9 min (240-point k-mesh for the non-self-consistent bands) on 8 vCPUs (Intel Xeon).", "Together these used 45 vCPU-minutes."]}}